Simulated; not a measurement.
{"material": "Hf0.5Zr0.5O2 with Ti on 18.8% of the cation sites, stress-free", "series": ["Hf0.5Zr0.5O2 with 6 X on cation sites, in a cell of 32 formula units, stress-free: the element X changes", "Hf0.5Zr0.5O2 with n Ti on cation sites, in a cell of 32 formula units, stress-free: the number n changes", "Fluorite oxides with 6 Ti on cation sites, in a cell of 32 formula units, stress-free: the host changes"], "method": "Plane-wave PAW DFT in our DFT code, with static nuclei, in a neutral periodic cell of 32 formula units, Hf13Zr13Ti6O64. Structures were searched with the learned potential PET-MAD, which also proposed the steps, and relaxed on r²SCAN+rVV10's forces at the k-point (¼, ¼, ¼). Values in r²SCAN, PBEsol and LDA are each relaxed again in that functional, on its own lattice, and HSE06's are single points on the r²SCAN+rVV10 structures. Energies, gaps and charges are taken on four k-points that include Γ, after a search for lower electronic states, which also tries spin in the main method, and in the others if the gap is narrow. A gap is between the last filled and the first empty level there, a defect's included. The smooth cutoff is centred at 570 eV, or 510 eV in HSE06. The cell's edges are free and its angles held, but for the monoclinic phase's own. The polar phase's long axis is a, its polar and spacer layers alternate along b, and its polar axis is c. Space groups are those of the pure oxides. Each phase was tested for a plateau by relaxing its atoms further, towards 0.001 eV/Å, and then its cell if they moved, and any fall of over 0.5 meV per formula unit was kept. The cations are in one fixed quasi-random arrangement. Coordinations are Hoppe's effective ones, with their weighted bond lengths. The search for the tetragonal phase leans against forms in which Hf and Zr lose their eighth bond, and of two searches for a sevenfold phase, one that keeps it whole is preferred to one that half collapses. Two cells' levels are lined up by the mean electrostatic potential at their O atoms. There is no vibrational, surface or interface energy.", "known_errors": ["The checks against measurements give mean differences, for r²SCAN+rVV10 unless another method is named. Our marks were set beforehand. A value's is in brackets, and changes between compositions or stresses have to be within 50% of their size, with 80% going the right way.", "The polar phase's lattice constants, against measured ones of HfO2 with Ce, Y or Zr and of ZrO2: 0.6% off on 16 values (mark 1%). This met our marks.", "The HSE06 gap, against a film of Hf0.5Zr0.5O2: 6% too high on 1 value (mark 10%). This met our marks.", "The tetragonal phase's energy over the monoclinic's at 0 K, against the heats of that change in hot HfO2 and ZrO2: 28% too high on 2 values (mark 30%); the change is 98% off. This missed our marks.", "Whether the dopants with which one lab found a high remanent polarisation (Y, La, Sr, Ba, Nd, Sm and Er) favour polar over monoclinic HfO2, at 6.25%, more than those with a low one (Al, Ga, In, Mg, Co and Ni): 42 of 42 pairs go the right way. This met our marks. The order within either group wasn't tested.", "Which way HfO2's phases move with more Y, Sr, Ba, Mg or Ce, against experiment: 5 of 6 go the right way. This met our marks. The wrong one is Mg's.", "Other dopants weren't checked, nor the effects of vacancies or strain.", "VASP's r²SCAN+rVV10 differs by 6% on 23 energies (of 36 meV per formula unit on average).", "In undoped crystals, on 33 energies (of 47 meV per formula unit on average), the differences from the RPA are 6% for r²SCAN+rVV10, 33% for r²SCAN, 13% for PBEsol, 35% for LDA and 50% for HSE06.", "A doped cell's stress-free phases are searched twice, the second time harder. So a lower form may remain.", "Another quasi-random arrangement of the dopants changed 84 energies between phases by 24% on average, and 28 meV per formula unit at most."], "doubts": ["Some of these results are doubtful; see the notes after them."], "energy_over_the_polar_phase_meV_per_formula_unit": {"monoclinic (P2₁/c)": {"LDA": -59.2, "methods_agree_on_the_sign": "yes"}, "antipolar orthorhombic (Pbca)": {"methods_agree_on_the_sign": "no"}, "tetragonal (P4₂/nmc)": {"methods_agree_on_the_sign": "too close to tell"}, "non-polar orthorhombic (Pbcn)": {"methods_agree_on_the_sign": "no among these, but there is no value in LDA"}}, "lowest_of_these": {"r²SCAN+rVV10": "monoclinic", "r²SCAN": "monoclinic", "PBEsol": "monoclinic", "LDA": "monoclinic", "HSE06": "monoclinic"}, "r²SCAN+rVV10_over_the_polar_phase_in_two_other_quasi_random_arrangements_searched_once_meV_per_formula_unit": [{"monoclinic": -47.3, "antipolar": -8.1, "tetragonal": 12.3, "Pbcn": 23.6}, {"monoclinic": -48.6, "antipolar": -7.1, "tetragonal": -0.8, "Pbcn": 21.9}], "changes": {"from": "Hf0.5Zr0.5O2, stress-free", "the monoclinic (P2₁/c) phase's energy over the polar phase's, in meV per formula unit": {"methods_agree_on_the_sign": "yes"}, "the antipolar orthorhombic (Pbca) phase's energy over the polar phase's, in meV per formula unit": {"methods_agree_on_the_sign": "yes"}, "the tetragonal (P4₂/nmc) phase's energy over the polar phase's, in meV per formula unit": {"methods_agree_on_the_sign": "yes"}, "the non-polar orthorhombic (Pbcn) phase's energy over the polar phase's, in meV per formula unit": {"methods_agree_on_the_sign": "yes among these, but there is no value in LDA"}, "the polar phase's gap, in eV": {"r²SCAN+rVV10": -1.43, "r²SCAN": -1.37, "PBEsol": -1.27, "LDA": -1.32, "HSE06": -1.33, "methods_agree_on_the_sign": "yes"}, "the polar phase's last filled and first empty levels, in eV": {"HSE06": [0.07, -1.26]}}, "phases": {"polar orthorhombic (Pca2₁)": {"search": "PET-MAD relaxed 51 starts, of which 51 kept this phase, and r²SCAN+rVV10 refined 2.", "r²SCAN+rVV10": {"a_b_c_A": [5.237, 4.977, 5.022], "volume_per_cation_site_A3": 32.72, "by_element": {"Ti": {"bond_A": 1.999, "bader_charge_e": 2.35}, "Hf": {"bond_A": 2.122, "bader_charge_e": 2.73}, "Zr": {"bond_A": 2.136, "bader_charge_e": 2.69}, "O": {"coordination": 3.2, "bond_A": 2.1, "bader_charge_e": -1.32}}, "mean_anion_shifts_from_fluorite_A": {"tetragonal_along_a": 0.378, "polar_along_c": 0.265, "antipolar_along_c": 0.278}, "rms_shift_from_the_pure_phase_A": 0.1}, "r²SCAN": {"a_b_c_A": [5.288, 4.99, 5.044]}, "PBEsol": {"a_b_c_A": [5.222, 4.973, 5.013]}, "LDA": {"a_b_c_A": [5.16, 4.933, 4.966]}, "gap_eV": {"r²SCAN+rVV10": 3.15, "r²SCAN": 3.21, "PBEsol": 2.76, "LDA": 2.73, "HSE06": 4.39}}, "monoclinic (P2₁/c)": {"search": "PET-MAD relaxed 51 starts, of which 51 kept this phase, and r²SCAN+rVV10 refined 2.", "r²SCAN+rVV10": {"a_b_c_A": [5.255, 5.057, 5.145], "angles_deg": [90.0, 90.0, 99.3], "volume_per_cation_site_A3": 33.74, "by_element": {"Ti": {"bond_A": 1.998, "bader_charge_e": 2.34}, "Hf": {"bond_A": 2.121, "bader_charge_e": 2.72}, "Zr": {"bond_A": 2.131, "bader_charge_e": 2.68}, "O": {"coordination": 3.3, "bond_A": 2.102, "bader_charge_e": -1.32}}}, "r²SCAN": {"a_b_c_A": [5.291, 5.08, 5.143], "angles_deg": [90.0, 90.0, 99.4]}, "PBEsol": {"a_b_c_A": [5.255, 5.057, 5.137], "angles_deg": [90.0, 90.0, 99.7]}, "LDA": {"a_b_c_A": [5.192, 5.009, 5.106], "angles_deg": [90.0, 90.0, 99.6]}, "gap_eV": {"r²SCAN+rVV10": 3.32, "r²SCAN": 3.36, "PBEsol": 2.95, "LDA": 2.91, "HSE06": 4.54}, "last_filled_and_first_empty_levels'_shifts_from_the_polar_phase_eV": {"HSE06": [0.05, 0.2]}}, "antipolar orthorhombic (Pbca)": {"search": "PET-MAD relaxed 51 starts, of which 51 kept this phase, and r²SCAN+rVV10 refined 2.", "r²SCAN+rVV10": {"a_b_c_A": [5.188, 4.951, 5.019], "volume_per_cation_site_A3": 32.22, "by_element": {"Ti": {"coordination": 6.5, "bond_A": 2.04, "bader_charge_e": 2.36}, "Hf": {"coordination": 6.8, "bond_A": 2.128, "bader_charge_e": 2.73}, "Zr": {"coordination": 6.8, "bond_A": 2.139, "bader_charge_e": 2.69}, "O": {"coordination": 3.4, "bond_A": 2.11, "bader_charge_e": -1.32}}}, "r²SCAN": {"a_b_c_A": [5.198, 4.965, 5.033]}, "PBEsol": {"a_b_c_A": [5.182, 4.946, 5.012]}, "LDA": {"a_b_c_A": [5.142, 4.907, 4.967]}, "gap_eV": {"r²SCAN+rVV10": 3.06, "r²SCAN": 3.04, "PBEsol": 2.67, "LDA": 2.7, "HSE06": 4.3}, "last_filled_and_first_empty_levels'_shifts_from_the_polar_phase_eV": {"HSE06": [-0.08, -0.18]}}, "tetragonal (P4₂/nmc)": {"search": "PET-MAD relaxed 75 starts, of which 75 kept this phase, and r²SCAN+rVV10 refined 7.", "r²SCAN+rVV10": {"a_b_c_A": [5.238, 5.031, 5.03], "volume_per_cation_site_A3": 33.14, "by_element": {"Ti": {"coordination": 5.0, "bond_A": 1.933, "bader_charge_e": 2.35}, "Hf": {"coordination": 6.3, "bond_A": 2.114, "bader_charge_e": 2.73}, "Zr": {"coordination": 6.4, "bond_A": 2.133, "bader_charge_e": 2.69}, "O": {"coordination": 3.0, "bond_A": 2.079, "bader_charge_e": -1.32}}, "rms_shift_from_the_pure_phase_A": 0.31, "share_of_Hf_and_Zr_with_eight_bonds_of_those_that_vacancies_allow": 0.58}, "r²SCAN": {"a_b_c_A": [5.287, 5.046, 5.04]}, "PBEsol": {"a_b_c_A": [5.225, 5.027, 5.025]}, "LDA": {"a_b_c_A": [5.149, 4.989, 4.983]}, "gap_eV": {"r²SCAN+rVV10": 3.49, "r²SCAN": 3.54, "PBEsol": 3.08, "LDA": 3.03, "HSE06": 4.75}, "last_filled_and_first_empty_levels'_shifts_from_the_polar_phase_eV": {"HSE06": [-0.12, 0.23]}}, "non-polar orthorhombic (Pbcn)": {"search": "PET-MAD relaxed 51 starts, of which 51 kept this phase, and r²SCAN+rVV10 refined 2.", "r²SCAN+rVV10": {"a_b_c_A": [5.643, 4.884, 5.139], "volume_per_cation_site_A3": 35.41, "by_element": {"Ti": {"coordination": 5.5, "bond_A": 1.962, "bader_charge_e": 2.38}, "Hf": {"coordination": 5.8, "bond_A": 2.074, "bader_charge_e": 2.73}, "Zr": {"coordination": 5.8, "bond_A": 2.091, "bader_charge_e": 2.7}, "O": {"coordination": 2.8, "bond_A": 2.054, "bader_charge_e": -1.33}}}, "r²SCAN": {"a_b_c_A": [5.686, 4.879, 5.162]}, "PBEsol": {"a_b_c_A": [5.651, 4.877, 5.134]}, "gap_eV": {"r²SCAN+rVV10": 3.72, "r²SCAN": 3.68, "PBEsol": 3.32, "HSE06": 4.99}, "last_filled_and_first_empty_levels'_shifts_from_the_polar_phase_eV": {"HSE06": [-0.34, 0.25]}}}, "r²SCAN+rVV10_structure_of_the_polar_phase": {"cell_A": [[10.473, 0.0, 0.0], [0.0, 9.954, 0.0], [0.0, 0.0, 10.044]], "fractional_positions": {"Ti": "0.0218 0.0037 0.0012; 0.2300 0.5064 0.2540; 0.4845 0.2519 0.2556; 0.5188 0.5030 0.5060; 0.4827 0.7441 0.7443; 0.7261 0.4976 0.2631", "Hf": "0.0150 0.0084 0.4985; 0.9833 0.2393 0.7515; 0.0133 0.5068 0.4975; 0.9867 0.7434 0.2486; 0.2648 0.2454 0.5006; 0.2650 0.7374 0.4947; 0.4837 0.2415 0.7506; 0.5194 0.5118 0.9965; 0.4837 0.7357 0.2500; 0.7337 0.0065 0.7530; 0.7659 0.2417 0.9977; 0.7646 0.2403 0.5010; 0.7667 0.7418 0.0053", "Zr": "0.9862 0.2426 0.2484; 0.0190 0.5117 0.0008; 0.9838 0.7429 0.7462; 0.2380 0.0114 0.2489; 0.2348 0.0058 0.7529; 0.2668 0.2473 0.0042; 0.2368 0.5106 0.7457; 0.2716 0.7399 0.9954; 0.5147 0.0084 0.0029; 0.5118 0.0103 0.4959; 0.7342 0.0109 0.2457; 0.7333 0.5126 0.7480; 0.7593 0.7388 0.4955", "O": "0.1388 0.1460 0.1270; 0.1148 0.1461 0.3767; 0.1346 0.1460 0.6263; 0.1092 0.1394 0.8802; 0.0695 0.4127 0.1829; 0.1839 0.4126 0.4257; 0.0654 0.4100 0.6779; 0.1867 0.4121 0.9264; 0.1489 0.6398 0.1312; 0.1092 0.6423 0.3752; 0.1334 0.6448 0.6225; 0.1178 0.6499 0.8753; 0.0662 0.9128 0.1713; 0.1809 0.9079 0.4248; 0.0683 0.9104 0.6765; 0.1810 0.9137 0.9352; 0.3949 0.1251 0.1336; 0.3653 0.1153 0.3775; 0.3838 0.1038 0.6282; 0.3635 0.1095 0.8798; 0.3160 0.3553 0.1914; 0.4389 0.3520 0.4333; 0.3168 0.3393 0.6793; 0.4352 0.3445 0.9276; 0.3941 0.6114 0.1164; 0.3507 0.6074 0.3599; 0.3924 0.6048 0.6122; 0.3725 0.6059 0.8655; 0.3248 0.8505 0.1683; 0.4280 0.8420 0.4231; 0.3185 0.8314 0.6809; 0.4349 0.8429 0.9140; 0.6387 0.1464 0.1242; 0.6090 0.1544 0.3708; 0.6328 0.1389 0.6247; 0.6140 0.1456 0.8747; 0.5627 0.3990 0.1866; 0.6836 0.4138 0.4308; 0.5658 0.4084 0.6696; 0.6833 0.4114 0.9266; 0.6462 0.6295 0.1337; 0.6025 0.6339 0.3814; 0.6302 0.6445 0.6265; 0.6131 0.6535 0.8750; 0.5689 0.9039 0.1770; 0.6791 0.9121 0.4290; 0.5623 0.8979 0.6826; 0.6864 0.9137 0.9349; 0.8911 0.1097 0.1182; 0.8638 0.1056 0.3737; 0.8834 0.1041 0.6235; 0.8618 0.1102 0.8715; 0.8116 0.3554 0.1845; 0.9319 0.3374 0.4324; 0.8144 0.3391 0.6799; 0.9339 0.3435 0.9312; 0.8980 0.6191 0.1173; 0.8547 0.6007 0.3636; 0.8822 0.6053 0.6189; 0.8655 0.6140 0.8724; 0.8165 0.8413 0.1830; 0.9312 0.8380 0.4305; 0.8150 0.8395 0.6798; 0.9368 0.8565 0.9328"}}, "notes_on_the_results": {"doubts": ["The cell that is listed as tetragonal is so only on average. It has distorted with the cell's own period, and only 58% of the Hf and Zr that could have eight bonds keep them. An undistorted tetragonal phase would lie higher.", "In LDA, the Pbcn phase relaxed to a structure nearer to the polar phase. It ended 0.09 Å rms from the pure polar phase, with 0 atoms over 0.7 Å from its sites, and 3% of the way to the Pbcn phase."]}, "run_times": ["one phase's search with PET-MAD, and its r²SCAN+rVV10 relaxations in our DFT code, 15 runs (96 atoms): 172 to 663 s each on 4 vCPUs (AMD EPYC).", "one phase's search with PET-MAD, and its r²SCAN+rVV10 relaxations in our DFT code, 5 runs (96 atoms): 147 to 430 s each on 8 vCPUs (AMD EPYC).", "tighter r²SCAN+rVV10 relaxations of the phases in our DFT code, 15 runs (96 atoms): 51 to 137 s each on 8 vCPUs (AMD EPYC, Intel Xeon).", "r²SCAN+rVV10 single points in our DFT code, with a search for lower electronic states and Bader charges (96 atoms): 1,022 s on 16 vCPUs (AMD EPYC).", "the phases, bands and saddle relaxed again in r²SCAN, in our DFT code, with steps from PET-MAD (96 atoms): 2,079 s on 8 vCPUs (AMD EPYC).", "tighter r²SCAN relaxations of the phases in our DFT code (96 atoms): 337 s on 8 vCPUs (AMD EPYC).", "r²SCAN single points in our DFT code, with a search for lower electronic states (96 atoms): 435 s on 16 vCPUs (AMD EPYC).", "the phases, bands and saddle relaxed again in PBEsol, in our DFT code, with steps from PET-MAD (96 atoms): 1,359 s on 8 vCPUs (AMD EPYC).", "tighter PBEsol relaxations of the phases in our DFT code (96 atoms): 200 s on 8 vCPUs (AMD EPYC).", "PBEsol single points in our DFT code, with a search for lower electronic states (96 atoms): 110 s on 16 vCPUs (AMD EPYC).", "the phases, bands and saddle relaxed again in LDA, in our DFT code, with steps from PET-MAD (96 atoms): 2,074 s on 8 vCPUs (AMD EPYC).", "tighter LDA relaxations of the phases in our DFT code (96 atoms): 116 s on 8 vCPUs (AMD EPYC).", "LDA single points in our DFT code, with a search for lower electronic states (96 atoms): 110 s on 16 vCPUs (AMD EPYC).", "HSE06 single points in our DFT code, with a search for lower electronic states (96 atoms): 75 s on one H200.", "r²SCAN+rVV10 single points in our DFT code, with a search for lower electronic states, 2 runs (96 atoms): 201 to 232 s each on 8 vCPUs (AMD EPYC).", "HSE06 single points in our DFT code, with a search for lower electronic states (96 atoms): 108 s on one H100."]}